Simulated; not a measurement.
{"formula": "Na2FeU2(C2O4)6·4H2O", "space_group": "P-1", "property": "band gap", "method": {"name": "HSE06, without phonons or spin–orbit coupling", "program": "dft", "known_error": "We have no test on such magnets, and in our tests on four magnetic dioxides of actinides HSE06 missed the measured gap by 0.3 eV on average."}, "notes": ["The least direct gap is taken within one spin.", "Spin–orbit coupling, which is left out, splits a partly filled f shell, and may change this gap markedly.", "Coordinates of k are in the reciprocal axes of the conventional cell.", "The remaining notes are on the crystal's structure and ground state.", "The ground state's moments on uranium are the spins alone, without the orbital moments that spin–orbit coupling brings. The real moments on uranium, and their order, may be quite different, or they may vanish.", "r²SCAN+U can choose the wrong magnetic order, or give one to a crystal that really has none."], "caution": "The crystal's structure or ground state is in some doubt; see the notes after the results.", "structure": {"cell": {"a": 6.466, "b": 7.844, "c": 12.797, "alpha": 75.95, "beta": 84.95, "gamma": 68.62}, "sites": [["Na", "2i", 0.2525, 0.8333, 0.2883], ["Fe", "1a", 0, 0, 0], ["U", "2i", 0.2651, 0.3361, 0.3026], ["H", "2i", 0.1573, 0.1999, 0.8241], ["H", "2i", 0.2468, 0.9889, 0.8126], ["H", "2i", 0.325, 0.0524, 0.0995], ["H", "2i", 0.4238, 0.8481, 0.0766], ["C", "2i", 0.0257, 0.5905, 0.4787], ["C", "2i", 0.1883, 0.7541, 0.7266], ["C", "2i", 0.1999, 0.5859, 0.0576], ["C", "2i", 0.2817, 0.5478, 0.72], ["C", "2i", 0.308, 0.3835, 0.0412], ["C", "2i", 0.473, 0.9311, 0.4748], ["O", "2i", 0.0185, 0.1679, 0.2719], ["O", "2i", 0.043, 0.2861, 0.4681], ["O", "2i", 0.1353, 0.5989, 0.3925], ["O", "2i", 0.1374, 0.7204, 0.9788], ["O", "2i", 0.1445, 0.468, 0.7243], ["O", "2i", 0.1905, 0.0708, 0.8637], ["O", "2i", 0.1825, 0.5973, 0.1555], ["O", "2i", 0.2897, 0.9408, 0.0998], ["O", "2i", 0.3313, 0.2585, 0.1298], ["O", "2i", 0.328, 0.8293, 0.7309], ["O", "2i", 0.3627, 0.3543, 0.9511], ["O", "2i", 0.3879, 0.9971, 0.3819], ["O", "2i", 0.4845, 0.2328, 0.4715], ["O", "2i", 0.4884, 0.4763, 0.7113]], "relaxed_in": "r²SCAN+U (U = 2.5 eV on Fe and 1 eV on uranium)", "starting_structure": "a measured one from the Crystallography Open Database"}, "values": {"band_gap_eV": 2.18, "gap_type": "between opposite spins", "valence_top_at": "zone-boundary point k = (0, 0.5, 0.5)", "conduction_bottom_at": "zone-boundary point k = (0.5, 0.5, 0)", "least_direct_gap_eV": 2.74, "least_direct_gap_at": "zone-boundary point k = (0.5, 0.5, 0.5)", "band_gap_with_spin_orbit_eV": null, "sizes_of_the_largest_moments_within_atomic_spheres_μB": {"Fe": 3.54, "U": 1.74}}, "ground_state": {"method": "r²SCAN+U", "program": "dft", "energy_above_hull_meV_per_atom": 45, "band_gap_eV": 1.22, "band_gap_with_spin_orbit_eV": 1.22, "magnetic_order": "ferromagnetic", "kind_of_order_is_decided_in_this_method": false}, "notes_on_the_results": {"notes": ["The valence top is in the minority spin, and the conduction bottom in the other.", "HSE06 with spin–orbit coupling isn't set up here for magnets. The change that the coupling makes in r²SCAN+U would leave a gap of 2.18 eV, but what it does to this partly filled shell there needn't hold in HSE06.", "The remaining notes are on the crystal's structure and ground state.", "The magnetic order is undecided, since the lowest states are too close to rank with confidence."]}, "run_times": {"this_property": ["HSE06 single point with band energies, 2 runs (53 atoms, 18 k-points, bands at 6 k-points, spin-polarised): 33 to 41 min each on 32 vCPUs (AMD EPYC).", "PBEsol+U single point, 2 runs (53 atoms, 6 k-points, spin-polarised): 28 s to 2.6 min each on 4 vCPUs (AMD EPYC).", "PBEsol+U search for the lowest filling of the orbitals (53 atoms, 6 k-points, spin-polarised, light settings): 4.7 min on 4 vCPUs (AMD EPYC).", "Together these used 40 vCPU-hours."]}}